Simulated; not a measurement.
{"formula": "Nb2O5", "space_group": "I4/mmm", "property": "a calculation that gave no result", "of": {"calculation": "a search for hops corrected by DFT", "settings": {"ion": "O", "by": "vacancy", "directions": 1}}, "method": {"name": "a search for hops corrected by DFT, for the crystal as relaxed in r²SCAN", "program": "UPET 0.3.1, and the DFT code"}, "notes": ["The remaining notes are on the crystal's structure and ground state.", "A real form can lie above another if it is made at high pressure or temperature. DFT can also misrank two forms, as r²SCAN puts rutile above anatase, and hcp Co above bcc.", "The gap in r²SCAN is typically 20 to 30% too narrow, by our tests."], "caution": "The crystal's structure or ground state is in some doubt; see the notes after the results.", "structure": {"cell": {"a": 20.457, "c": 3.802}, "sites": [["Nb", "8i", 0.1313, 0, 0], ["Nb", "8i", 0.4003, 0, 0], ["Nb", "16l", 0.1351, 0.2662, 0], ["O", "8h", 0.0698, 0.0698, 0], ["O", "8h", 0.2061, 0.2061, 0], ["O", "8j", 0.0665, 0.5, 0], ["O", "8j", 0.3554, 0.5, 0], ["O", "16l", 0.0693, 0.2099, 0], ["O", "16l", 0.0687, 0.3475, 0], ["O", "16l", 0.2104, 0.3513, 0]], "relaxed_in": "r²SCAN", "starting_structure": "a calculated one from the Materials Project"}, "ground_state": {"method": "r²SCAN", "program": "dft", "energy_above_hull_meV_per_atom": 16, "magnetic_order": "none"}, "notes_on_the_results": {"notes": ["No barrier is given for O by vacancies, since one candidate hop's saddle wasn't reached or wasn't sought, and the learned potential's rough energy halfway along it leaves open that this hop gives a lower path. The search ran in the learned potential PET-OMat, in a supercell of 112 atoms that repeats every 7.6 Å, with the crystal's lattice held. The vacancy is made by removing O²⁻, against a uniform background charge. In PET-OMat the perfect supercell is slightly unstable: relaxed from small random shifts, its atoms end up to 0.30 Å from their sites, and its energy falls by 0.9 meV per atom, or 0.10 eV in all. The hops are those of the distorted supercell, with one of each kind standing for the rest. As the potential relaxes it in this supercell, without DFT, the vacancy is lowest at O4. It is 0.15 eV higher at O1, 0.89 eV higher at O5, 1.26 eV higher at O2 and 2.32 eV higher at O7. In r²SCAN, O1 is the lowest, and O4 is 0.37 eV higher. Energies are counted from the vacancy's lowest form, and the potential's values, in the same supercell, are in brackets. Those values and all of the potential's other figures below come from structures that the potential relaxed and DFT didn't. The potential's figures are counted from its own lowest form, which it puts 0.15 eV below the one that is lowest in r²SCAN. The vacancy's hop calculated in r²SCAN is one from O1 to O4, of 2.83 Å, with its saddle at 0.60 eV (0.43). The potential's own energies, on structures that it relaxed and DFT didn't, give 0.43 eV in this supercell. Taken as they stand, DFT's give a path along c at 0.60 eV. That figure fails a check, so it may be far off, and doesn't count as a value. Within one search, any second potential only recalculates the energies, with no atom moved, and its figures aren't given here.", "The remaining notes are on the crystal's structure and ground state.", "The crystal lies 16 meV per atom above another structure of this formula, a measured one (COD 1528678) in space group C2/c."]}, "run_times": {"this_calculation": ["The learned potential PET-MAD, relaxations and nudged elastic bands for a vacancy's hops, then single points of the smaller cell in PET-OMat (111 atoms, at least 17 paths, minima and saddles relaxed again with 223 atoms): 2.1 h on 16 vCPUs (AMD EPYC).", "The learned potential PET-OMat, relaxations and nudged elastic bands for a vacancy's hops, then single points of the smaller cell in PET-MAD (111 atoms, at least 9 paths, minima and saddles relaxed again with 223 atoms): 97 min on 16 vCPUs (AMD EPYC).", "The learned potential PET-OMat, finite-difference Hessian to precondition DFT's steps, 3 runs (111 atoms): 85 to 88 s each on 4 vCPUs (AMD EPYC), summing to 4.3 min.", "r²SCAN single point, 13 runs (111 atoms, 1 k-point, charged cell): 10 to 25 s each on 16 vCPUs, summing to 3.2 min.", "Together these used 61 vCPU-hours."]}}